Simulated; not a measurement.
{"title": "H₂O breaking the Si–O back bond of (*O)₂Si(OH)₂, with a neighbouring group of the surface as the proton's relay, on amorphous SiO₂ with 1.4 free OH per nm² (after 1 H₂O), at site 2", "sort": "cleavage of a back bond", "process": "chemical etching, by neutral molecules or atoms in a vacuum, with no ions, light or solvent", "equation": "(*O)₂Si(OH)₂ + H₂O(g) → (*O)Si(OH)₃ + *OH", "notation": "A star marks an atom that is bound to the rest of the solid, a dot a dangling bond, and (g) one molecule or atom in the gas.", "surface": "amorphous SiO₂ with 1.4 free OH per nm². The surface had already been through (*O)₃Si(OH) + H₂O(g) → (*O)₂Si(OH)₂ + *OH. Each earlier step gave the lowest such product that a search found, whatever its barrier. The values are those of this slab's site 2 alone, and a glass's other sites can differ widely, even with the same formula.", "molecules": ["H₂O, water"], "series": [{"series": "A molecule breaks one of a surface atom's bonds (the etchant: H₂O; the surface: amorphous SiO₂ with 1.4 free OH per nm²; the site: 2; the bond: to *O (a back bond); the atom's end groups: (OH)₂; the atom's bonds to the solid: 2; the earlier steps: 1 × H₂O)", "what_changes": "the proton's relay", "here": "a group of the surface"}, {"series": "A molecule breaks one of a surface atom's bonds (the etchant: H₂O; the proton's relay: a group of the surface; the atom's end groups: (OH)₂; the atom's bonds to the solid: 2; the earlier steps: 1 × H₂O; the kind of bond: one to the solid)", "what_changes": "the surface and its site, and where an atom has unlike bonds the one that breaks", "here": "amorphous SiO₂ with 1.4 free OH per nm²; site 2; (*O)₂Si(OH)₂; bond to *O (a back bond)"}, {"series": "A molecule breaks one of a surface atom's bonds (the etchant: H₂O; the proton's relay: a group of the surface; the surface: amorphous SiO₂ with 1.4 free OH per nm²; the site: 2; the atom's end groups at first: (OH); the kind of bond: one to the solid; the earlier steps' gas: H₂O)", "what_changes": "the number of earlier steps on that atom", "here": "1, (*O)₂Si(OH)₂, bond to *O (a back bond)"}], "method": {"slab": "The slab was cut from a glass that the learned potential PET-MAD-S 1.6 quenched from the melt, and that r²SCAN+rVV10 relaxed to zero stress. Its lower part is held, and the cut bonds there are capped with H or OH. That potential chose which silanols to condense, and annealed the top, and r²SCAN+rVV10 then chose among several forms. For this record DFT relaxed all but the 34 held atoms of the slab's 98 (Si₂₉H₁₀O₅₉), in a periodic cell of 12.05 by 12.04 Å at 91° (1.45 nm²) that is 25 Å high. The cell's sides and the held atoms' places were set beforehand, with our DFT code, another plane-wave PAW code.", "dft": "Plane-wave PAW DFT in VASP 6.6.1, with a cutoff of 500 eV, the Γ point alone, Gaussian smearing of 0.01 eV and a dipole correction. Each gas is one molecule in a box, at the same cutoff. The PAW datasets are VASP's H_GW, O_GW_new and Si, whose projectors are applied in real space on slabs. Structures were converged on r²SCAN+rVV10's own forces, to 0.03 eV/Å unless a doubt says otherwise, by our optimiser, in which a learned potential only chooses the next point. Each energy is then a single point from a fresh start, with its total moment held at a whole number. Where a closed shell on a slab had orbitals that polarise easily, or a narrow gap, a start with opposed moments was tried too, and a triplet if that won, if the gap was narrow or, in r²SCAN+rVV10, if one atom had filled and empty levels close together. A molecule with a small gap was tried at other total moments. Other methods began from r²SCAN+rVV10's moments, and on a slab kept an open shell's total. The lowest state is given, and that search can miss a lower one. The values in HSE06-D3(BJ), rev-vdW-DF2 and RPBE are such single points on r²SCAN+rVV10's structures, and not those methods' own minima or saddles. RPBE has no dispersion term, so can put a state that dispersion binds, as it does a large adsorbed molecule, far too high. Short launches in RPBE start each run, seed its spins, and print the charges of r²SCAN+rVV10's orbitals, which they then hold still. Their energies and forces, of which VASP can warn, aren't used. HSE06's exact exchange is on VASP's coarser grid (PRECFOCK = Fast), which by an estimate puts about 1% of such cases off by 0.02 to 0.05 eV, or over 10% of a small value.", "search": "Paths were searched with the potential PET-MAD (PET-MAD-S 1.6, learned from r²SCAN without spin), with D3(BJ) added. From 1 choice of reacting atoms it relaxed 152 poses with the bonds half made, tried to climb from 2 of them to saddles, and drove the bonds from 42 other starts, and found 4 paths, repeats included. 2 of the lowest paths were then tried in DFT. The record gives one that runs downhill from the gas if there is one, and otherwise the lowest, preferring those without side reactions. Each saddle has a negative curvature in DFT, and was followed down on both sides. A lower path, or another reaction altogether, may exist. Any barrier between the gas and the path's start wasn't searched for in DFT. Beside those counts, a second search from 22 new starts, with another learned potential, offered DFT one further path. The lowest product was also sought by a second search, from new starts. Paths were only sought at the bonds that have a relay nearby, but products at any of the site's like bonds.", "clusters": "A value “on a cluster” is the slab's in HSE06-D3(BJ), plus the named method's less HSE06-D3(BJ)'s on H18O13Si5, which is cut from each structure around the reacting atoms, with H on its 13 cut bonds. A gas is its own cluster. Those runs are PySCF's, all-electron and scalar-relativistic (X2C), with density fitting and no counterpoise correction. The functionals are in x2c-TZVPPall with added diffuse functions, and the VV10 and rVV10 terms are evaluated on densities that were converged without them. Whatever the cluster leaves out, such as most of a molecule's binding by dispersion, stays the hybrid's. As a test of the cut, the change from r²SCAN+rVV10 to HSE06-D3(BJ) in the barrier differs by 0.04 eV between cluster and slab, or 1% of that value. In six steps of deposition, ωB97M-V's values on a cluster lay a mean 0.07 eV (6%) from its values on the whole slab in our DFT code, mostly binding more, and 0.19 eV (25%) for one adsorption.", "zero_point_terms": "They are harmonic, from the vibrations of 13 atoms at and around the reacting bonds, with all the others held. DFT's are from central differences of 0.03 Å, which soften the turning of an X–H, so that a free H₂'s or HF's reads up to about 200i cm⁻¹. "}, "known_errors": ["Where 17 saddles from the same search were set against experiments, mostly for small molecules on silicon and metals, r²SCAN+rVV10's energy from the gas was off by 0.38 eV on average (70% of their mean size), and too low in 16. Against seven measured activation energies of eliminations from silanes, halodisilanes and germanes in the gas, r²SCAN+rVV10 with zero-point terms was off by 0.18 eV on average (8%), and missed our mark on the changes between like reactions (0.28 eV off, or about 100% of their mean size). On those molecules ωB97M-V (7%) and CCSD(T) (5%) met our marks. The highest step of one atom's removal didn't predict the measured activation energies of eight whole etches of Si and SiO₂, and missed our mark. Three of those, all by halogens or their atoms, had a stage for which no path to a stable product was found, and the other five were off by 0.8 eV on average (about 80%). These checks, and any counts of repeated searches, are from calculations in our DFT code, another code. The quickest 26 of 28 steps that were searched afresh in both codes had the same sort of outcome, though in one a search found only a part of the path. Their r²SCAN+rVV10 barriers and other energies differed by a mean 0.018 eV (under 2%), and by at most 0.05 eV but for two reaction energies (0.13 and 0.28 eV), whose searches probably found different products. The other 2 weren't compared.", "In a random 44 steps with a whole barrier, a harder search from another seed moved that by a mean 0.04 eV (3%), and lowered no highest saddle by over 0.05 eV, but in two it found only a barrier 0.3 or 0.5 eV (5 or 48%) higher. Of eight with a partial or stray path, it lowered one by 1.05 eV (75% of those barriers' mean). Of 11 with no barrier, it gave a saddle in one. ", "Energies are electronic ones, extrapolated to no smearing, with no zero-point, thermal or entropy terms and no spin–orbit coupling. They hold for this slab and coverage, and the slab's size wasn't varied for this case.", "A surface that earlier steps prepared may not be in its lowest form. "], "doubts": ["This is one patch of 1.5 nm² of one glass, whose sites differ from each other and from other patches'. It has strained small rings, and hollows about 5 Å deep. Its two silanols are a vicinal pair, with no hydrogen bond. One top Si is strongly flattened, and may be unusually reactive."], "reacting_bonds": {"mechanism_searched": "The reacting Si atom gains OH, and the O atom from which it parts gains H. The proton goes by way of a neighbouring group of the surface, which takes it and gives up one of its own.", "site_and_mechanism": "by a relay", "bonds_to_form": ["Si72–O99", "O94–H100", "O70–H95"], "bonds_to_break": ["O99–H100", "O94–H95", "Si72–O70"]}, "outcome": "Two saddles were found on the path.", "values": [{"quantity": "barrier", "definition": "The energy of saddle 1 less that of the adsorbed complex. It's the path's largest rise from a minimum to a later saddle. The path itself starts 0.21 eV above the latter, and no barrier between those two was calculated.", "eV": {"r²SCAN+rVV10": 2.54, "HSE06-D3(BJ)": 2.61, "rev-vdW-DF2": 2.39, "RPBE": 2.15, "ωB97M-V on a cluster": 2.67}, "agreement": "The slab's 3 methods with dispersion span 0.22 eV, or 9% of r²SCAN+rVV10's value.", "zero_point_term_to_add_eV": {"r²SCAN+rVV10": -0.1}}, {"quantity": "saddle's energy from the gas", "definition": "The energy of saddle 1 less that of the reactants apart. It's negative where the saddle lies below the gas's level.", "eV": {"r²SCAN+rVV10": 1.91, "HSE06-D3(BJ)": 2.03, "rev-vdW-DF2": 1.83, "RPBE": 2.14, "ωB97M-V on a cluster": 2.09}, "agreement": "The slab's 3 methods with dispersion agree on the sign, and span 0.20 eV, or 10% of r²SCAN+rVV10's value. RPBE, without dispersion, has the same sign as r²SCAN+rVV10.", "zero_point_term_to_add_eV": {"r²SCAN+rVV10": 0.02}}, {"quantity": "reverse barrier", "definition": "The energy of saddle 1 less that of the path's end. It's the largest such rise on the way back from the path's end.", "eV": {"r²SCAN+rVV10": 2.14, "HSE06-D3(BJ)": 2.22, "rev-vdW-DF2": 2.0, "RPBE": 1.9, "ωB97M-V on a cluster": 2.25}, "agreement": "The slab's 3 methods with dispersion span 0.22 eV, or 10% of r²SCAN+rVV10's value.", "zero_point_term_to_add_eV": {"r²SCAN+rVV10": -0.1}}, {"quantity": "adsorption energy", "definition": "The energy of the adsorbed complex less that of the reactants apart. It's negative where the gas binds, before it reacts. Only places near the reacting sites were searched.", "eV": {"r²SCAN+rVV10": -0.63, "HSE06-D3(BJ)": -0.58, "rev-vdW-DF2": -0.56, "RPBE": -0.01, "ωB97M-V on a cluster": -0.57}, "agreement": "The slab's 3 methods with dispersion agree on the sign, and span 0.07 eV, or 11% of r²SCAN+rVV10's value.", "zero_point_term_to_add_eV": {"r²SCAN+rVV10": 0.12}}, {"quantity": "reaction energy", "definition": "The energy of the path's end less that of the reactants apart. It's negative where the step releases energy. The product is the minimum in which this path ends, and may not be the lowest.", "eV": {"r²SCAN+rVV10": -0.23, "HSE06-D3(BJ)": -0.19, "rev-vdW-DF2": -0.17, "RPBE": 0.24, "ωB97M-V on a cluster": -0.16}, "agreement": "The slab's 3 methods with dispersion agree on the sign, and span 0.06 eV, or 26% of r²SCAN+rVV10's value. RPBE, without dispersion, has the opposite sign to r²SCAN+rVV10.", "zero_point_term_to_add_eV": {"r²SCAN+rVV10": 0.12}}, {"quantity": "reaction energy to the lowest product found", "definition": "The same equation's energy, to the lowest product of a separate search over sites and conformers, which a learned potential proposed and DFT relaxed. No path to that product was calculated. This case's series take this value. Its route or site: a bond at which no relay was tried. In it O60 is bonded to H100 and Si46; Si72 is bonded to O99, O96, O91 and O70; O99 is bonded to H101 and Si72; H100 is bonded to O60.", "eV": {"r²SCAN+rVV10": -0.42, "HSE06-D3(BJ)": -0.42, "rev-vdW-DF2": -0.46, "RPBE": -0.39}, "agreement": "The slab's 3 methods with dispersion agree on the sign, and span 0.04 eV, or 10% of r²SCAN+rVV10's value. RPBE, without dispersion, has the same sign as r²SCAN+rVV10."}], "rate_constants": {"about": "log₁₀ of rates in s⁻¹ over one saddle at one site, by harmonic transition-state theory. Each takes its method's energies, and r²SCAN+rVV10's quantum vibrations of the atoms that the zero-point terms cover, with those under 50 cm⁻¹ raised to that. The spread is that of the methods with dispersion. It isn't the whole error, since tunnelling, other paths, anharmonic motion and the other atoms' entropy are left out. None is given where a barrier is too low for the theory, or from a molecule that the method binds by under 3kT. They haven't been checked against measurements, and aren't rates of growth or etching.", "tables": [{"of": "From the gas over saddle 1. It's for a free site and an ideal gas at 1 Torr, and holds while adsorbed molecules mostly desorb again. None is given where they would mostly fill the site.", "rates": [{"celsius": 25, "log10_per_second": {"r²SCAN+rVV10": -30.4, "HSE06-D3(BJ)": -32.4, "rev-vdW-DF2": -29.0, "RPBE": -34.2, "ωB97M-V on a cluster": -33.5}, "spread_in_decades": 4.5}, {"celsius": 250, "log10_per_second": {"r²SCAN+rVV10": -16.5, "HSE06-D3(BJ)": -17.7, "rev-vdW-DF2": -15.8, "RPBE": -18.7, "ωB97M-V on a cluster": -18.3}, "spread_in_decades": 2.5}, {"celsius": 600, "log10_per_second": {"r²SCAN+rVV10": -9.1, "HSE06-D3(BJ)": -9.8, "rev-vdW-DF2": -8.6, "RPBE": -10.4, "ωB97M-V on a cluster": -10.2}, "spread_in_decades": 1.6}]}, {"of": "From the adsorbed complex over saddle 1. The molecule can desorb instead, so this doesn't rank gases by how readily they react. ", "rates": [{"celsius": 25, "log10_per_second": {"r²SCAN+rVV10": -28.6, "HSE06-D3(BJ)": -29.7, "rev-vdW-DF2": -26.0, "RPBE": null, "ωB97M-V on a cluster": -30.7}, "spread_in_decades": 4.7}, {"celsius": 250, "log10_per_second": {"r²SCAN+rVV10": -10.8, "HSE06-D3(BJ)": -11.4, "rev-vdW-DF2": -9.3, "RPBE": null, "ωB97M-V on a cluster": -11.9}, "spread_in_decades": 2.6}, {"celsius": 600, "log10_per_second": {"r²SCAN+rVV10": -1.3, "HSE06-D3(BJ)": -1.6, "rev-vdW-DF2": -0.4, "RPBE": null, "ωB97M-V on a cluster": -2.0}, "spread_in_decades": 1.6}]}, {"of": "Backwards from the path's end over saddle 1.", "rates": [{"celsius": 25, "log10_per_second": {"r²SCAN+rVV10": -21.7, "HSE06-D3(BJ)": -23.0, "rev-vdW-DF2": -19.2, "RPBE": -17.5, "ωB97M-V on a cluster": -23.5}, "spread_in_decades": 4.3}, {"celsius": 250, "log10_per_second": {"r²SCAN+rVV10": -6.7, "HSE06-D3(BJ)": -7.4, "rev-vdW-DF2": -5.3, "RPBE": -4.3, "ωB97M-V on a cluster": -7.7}, "spread_in_decades": 2.4}, {"celsius": 600, "log10_per_second": {"r²SCAN+rVV10": 1.2, "HSE06-D3(BJ)": 0.8, "rev-vdW-DF2": 2.1, "RPBE": 2.7, "ωB97M-V on a cluster": 0.6}, "spread_in_decades": 1.5}]}]}, "notes": ["Where two minima follow each other on the path, the saddle between them wasn't located. They can differ in conformation or in bonding.", "Si72–O70 parted between intermediate 3 and the path's end, along a rough scan that rose by 0.02 eV at most and stayed below the highest saddle."], "states": {"about": "All of these are r²SCAN+rVV10's, unless a key names another method. An atom's number is its place in the cell, and a bonded neighbour is any atom within about 1.3 times the sum of the covalent radii, which at a saddle can be a mere contact. Energies count from the surface before the step, with any arriving gas far away. An imaginary wavenumber is from DFT's curvature along a direction that the optimiser's model gave, so its size is roughly a lower limit. Stiff vibrations are the harmonic ones above 1300 cm⁻¹, of the atoms around the reacting bonds alone. A slab's gap and edges are those of the whole thin slab at its k-points, surface states and underside included, so they aren't the material's own. Where a molecule has no bound empty level, its LUMO is a state of its box. The dipole is the whole cell's, and is positive where its positive end is on top. Bader's charges are from VASP's smooth valence density, in basins that critic2 found, and in tests lay up to 0.23 e from those of our DFT code (about 6% of Si's, and 10% of H's). ", "in_order": [{"state": "the surface before the step", "is": "a minimum", "lengths_Å": {"O70–H95": 3.44, "O94–H95": 0.96, "Si72–O70": 1.63}, "stiff_vibrations_per_cm": [3746, 3831, 3858], "bonded_neighbours_Å": {"O70": "Si79 1.62, Si72 1.63", "Si72": "O60 1.61, O96 1.62, O70 1.63, O91 1.63", "O94": "H95 0.96, Si79 1.63", "H95": "O94 0.96"}, "bader_charges_e": {"O70": -1.62, "Si72": 3.24, "O94": -1.48, "H95": 0.69}, "gap_eV": {"r²SCAN+rVV10": 5.76, "HSE06-D3(BJ)": 6.86}, "band_edges_from_the_vacuum_eV": {"r²SCAN+rVV10": {"highest_filled": -7.64, "lowest_empty": -1.88}, "HSE06-D3(BJ)": {"highest_filled": -8.57, "lowest_empty": -1.71}}, "dipole_e_Å": -0.33, "angles_deg": {"Si72–O70–Si79": 124}}, {"state": "the arriving gas", "is": "a molecule of H₂O", "lengths_Å": {"O99–H100": 0.96}, "stiff_vibrations_per_cm": [1629, 3778, 3882], "bonded_neighbours_Å": {"O99": "H100 0.96, H101 0.96", "H100": "O99 0.96"}, "bader_charges_e": {"O99": -1.25, "H100": 0.62}, "homo_lumo_gap_eV": {"r²SCAN+rVV10": 7.19, "HSE06-D3(BJ)": 7.95}}, {"state": "the adsorbed complex", "is": "a minimum off the path, the lowest that was found with the gas whole, which may lie at another site", "energy_eV": -0.63, "lengths_Å": {"O99–H100": 0.98, "O99–H95": 1.75, "H100–O65": 1.78}, "stiff_vibrations_per_cm": [1652, 3396, 3495, 3579, 3824, 3850], "bonded_neighbours_Å": {"O65": "Si47 1.60, Si71 1.74", "H95": "O94 0.97", "O99": "H101 0.96, H100 0.98", "H100": "O99 0.98"}, "bader_charges_e": {"O65": -1.61, "H95": 0.71, "O99": -1.35, "H100": 0.68, "sum over the atoms from the gas": 0.02}, "gap_eV": {"r²SCAN+rVV10": 5.75, "HSE06-D3(BJ)": 6.88}, "dipole_e_Å": -0.56, "other_bonds_since_the_reactants": "O50–Si71 formed"}, {"state": "the path's start", "is": "a minimum", "energy_eV": -0.43, "lengths_Å": {"Si72–O99": 3.98, "O94–H100": 3.81, "O70–H95": 3.15, "O99–H100": 0.97, "O94–H95": 0.96, "Si72–O70": 1.64}}, {"state": "saddle 1", "is": "a saddle", "energy_eV": 1.91, "lengths_Å": {"Si72–O99": 3.64, "O94–H100": 1.85, "O70–H95": 1.14, "O99–H100": 0.98, "O94–H95": 1.46, "Si72–O70": 1.72}, "angles_deg": {"H100–O99–Si72": 70, "O70–Si72–O99": 83, "O99–H100–O94": 162, "H95–O94–H100": 83, "O94–H95–O70": 126, "Si72–O70–H95": 97}, "imaginary_wavenumber_per_cm": 1099, "stiff_vibrations_per_cm": [1322, 1667, 2052, 3476, 3497, 3628, 3849], "bonded_neighbours_Å": {"O70": "H95 1.14, Si72 1.72, Si79 1.77", "Si72": "O60 1.60, O91 1.60, O96 1.62, O70 1.72", "O94": "Si79 1.58", "H95": "O70 1.14, Si79 1.78", "O99": "H101 0.96, H100 0.98", "H100": "O99 0.98"}, "bader_charges_e": {"O70": -1.52, "Si72": 3.22, "O94": -1.48, "H95": 0.6, "O99": -1.31, "H100": 0.67, "sum over the atoms from the gas": 0.01}, "gap_eV": {"r²SCAN+rVV10": 5.82, "HSE06-D3(BJ)": 6.89}, "dipole_e_Å": -0.3, "other_bonds_since_the_reactants": "Si79–H95 formed"}, {"state": "intermediate 1", "is": "a minimum", "energy_eV": 1.13, "lengths_Å": {"Si72–O99": 3.53, "O94–H100": 1.77, "O70–H95": 0.97, "O99–H100": 0.99, "O94–H95": 3.1, "Si72–O70": 1.78}}, {"state": "intermediate 2", "is": "a minimum", "energy_eV": 1.11, "lengths_Å": {"Si72–O99": 3.24, "O94–H100": 1.71, "O70–H95": 0.98, "O99–H100": 1.0, "O94–H95": 3.49, "Si72–O70": 1.79}}, {"state": "saddle 2", "is": "a saddle", "energy_eV": 1.53, "lengths_Å": {"Si72–O99": 2.23, "O94–H100": 1.43, "O70–H95": 0.98, "O99–H100": 1.06, "O94–H95": 3.47, "Si72–O70": 1.81}, "angles_deg": {"H100–O99–Si72": 99, "O70–Si72–O99": 82, "O99–H100–O94": 158, "H95–O94–H100": 80, "O94–H95–O70": 27, "Si72–O70–H95": 108}, "stiff_vibrations_per_cm": [1623, 2204, 3505, 3550, 3780, 3822], "bonded_neighbours_Å": {"O70": "H95 0.98, Si79 1.79, Si72 1.81", "Si72": "O91 1.62, O96 1.62, O60 1.64, O70 1.81, O99 2.23", "O94": "Si79 1.55", "H95": "O70 0.98", "O99": "H101 0.96, H100 1.06, Si72 2.23", "H100": "O99 1.06"}, "bader_charges_e": {"O70": -1.55, "Si72": 3.21, "O94": -1.51, "H95": 0.71, "O99": -1.35, "H100": 0.68, "sum over the atoms from the gas": -0.03}, "gap_eV": {"r²SCAN+rVV10": 5.65, "HSE06-D3(BJ)": 6.71}, "dipole_e_Å": -0.31}, {"state": "intermediate 3", "is": "a minimum", "energy_eV": 1.13, "lengths_Å": {"Si72–O99": 1.78, "O94–H100": 0.99, "O70–H95": 0.98, "O99–H100": 1.68, "O94–H95": 3.48, "Si72–O70": 1.96}}, {"state": "the path's end", "is": "a minimum", "energy_eV": -0.23, "lengths_Å": {"Si72–O99": 1.62, "O94–H100": 0.96, "O70–H95": 0.97, "O99–H100": 4.92, "O94–H95": 3.34, "Si72–O70": 3.09}, "stiff_vibrations_per_cm": [3515, 3591, 3765, 3786, 3848], "bonded_neighbours_Å": {"O70": "H95 0.97, Si79 1.62", "Si72": "O91 1.61, O99 1.62, O96 1.63, O60 1.66", "O94": "H100 0.96, Si79 1.63", "H95": "O70 0.97", "O99": "H101 0.96, Si72 1.62", "H100": "O94 0.96"}, "bader_charges_e": {"O70": -1.5, "Si72": 3.23, "O94": -1.44, "H95": 0.7, "O99": -1.47, "H100": 0.67, "sum over the atoms from the gas": -0.13}, "gap_eV": {"r²SCAN+rVV10": 5.81, "HSE06-D3(BJ)": 6.97}, "dipole_e_Å": -0.46}]}, "structures": {"about": "Positions in Å of the reacting groups and the atoms that hold them, with the vacuum along +z. The minima and saddles are r²SCAN+rVV10's. The slab is periodic in its plane, so two bonded atoms may be printed a cell apart.", "the path's start": "O60 8.14 5.96 13.04; O70 9.80 6.91 14.94; Si72 8.66 5.79 14.57; Si79 11.38 6.59 14.95; O91 7.44 6.00 15.62; O94 11.71 5.28 15.88; H95 11.84 5.41 16.82; O96 9.34 4.31 14.64; O99 9.38 3.08 17.40; H100 9.44 2.35 16.76; H101 9.47 2.67 18.27", "saddle 1": "O60 8.22 5.99 12.97; O70 9.73 6.83 15.11; Si72 8.62 5.67 14.49; Si79 11.48 6.54 15.12; O91 7.37 5.83 15.48; O94 11.24 5.51 16.30; H95 10.00 6.26 16.07; O96 9.41 4.26 14.52; O99 9.33 3.94 17.61; H100 10.12 4.42 17.30; H101 9.28 4.10 18.55", "saddle 2": "O60 8.21 5.98 13.00; O70 9.76 7.01 14.73; Si72 8.51 5.70 14.59; Si79 11.45 6.50 15.05; O91 7.04 6.06 15.16; O94 11.31 5.36 16.08; H95 9.71 7.56 13.93; O96 9.29 4.29 14.54; O99 8.97 5.48 16.76; H100 10.02 5.41 16.69; H101 8.76 6.23 17.32", "the path's end": "O60 7.94 6.07 13.18; O70 9.95 7.77 14.49; Si72 7.30 6.19 14.72; Si79 11.27 6.92 14.87; O91 5.79 5.64 14.75; O94 10.82 5.81 15.98; H95 9.77 7.83 13.54; O96 8.21 5.23 15.68; O99 7.24 7.73 15.22; H100 11.43 5.60 16.69; H101 8.09 8.19 15.21"}, "run_times": ["search for the lowest product with the learned potential PET-MAD and D3(BJ), 3 runs (98 to 101 atoms): 515 to 823 s each on 16 vCPUs (AMD EPYC).", "relaxations with the learned potential PET-MAD and D3(BJ) (98 atoms): 750 s on 8 vCPUs (AMD EPYC).", "search for the step's paths with the learned potential PET-MAD and D3(BJ) (101 atoms): 8,140 s on 16 vCPUs (AMD EPYC).", "starts for a second search with the learned potential PET-MAD and D3(BJ) (101 atoms): 253 s on 8 vCPUs (Intel Xeon).", "searches for saddles and their ends with a learned potential, and not DFT (101 atoms): 108 s on one shared H100.", "single points on a second search's paths with the learned potential PET-MAD and D3(BJ) (101 atoms): 126 s on 4 vCPUs (AMD EPYC).", "first guesses at the step's saddles with the learned potential PET-MAD and D3(BJ) (101 atoms): 482 s on 16 vCPUs (AMD EPYC).", "relaxations with a learned potential, and not DFT (101 atoms): 63 s on one shared H100.", "checks of the proposed structures with the learned potential PET-MAD and D3(BJ) (101 atoms): 45 s on 8 vCPUs (AMD EPYC).", "single points of a molecule or a capped cluster in HSE06-D3(BJ), ωB97M-V, r²SCAN+rVV10, in a triple-zeta basis, in PySCF, 5 runs (33 to 36 atoms): 433 to 673 s each on 16 vCPUs (AMD EPYC).", "single points of a molecule or a capped cluster in HSE06-D3(BJ), ωB97M-V, r²SCAN+rVV10, in a triple-zeta basis, in PySCF (3 atoms): 12 s on 8 vCPUs (AMD EPYC)."]}